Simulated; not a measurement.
{"formula": "Pr3Ga3Ge2O10S3", "space_group": "P-62c", "property": "relaxed structure and ground state", "method": {"name": "LAK", "program": "VASP 6.6.1", "in_general": "The crystal is relaxed with density functional theory in VASP, a plane-wave PAW code, using LAK, a meta-GGA functional, with spin. DFT starts from a learned potential's guess (PET-MAD or PET-OMat) where that lies near the starting structure, and from the starting structure too where the guess goes far. A few collinear magnetic orders are tried wherever a moment survives, and the relaxation keeps the starting symmetry unless such an order lowers it. All this is at 0 K, for perfectly ordered crystals, without zero-point energy, spin–orbit coupling, a Hubbard U or long-range dispersion forces. VASP gives the energies, forces and stresses, and our own optimiser moves the atoms and the cell, with the stress corrected for the finite cutoff.", "caveats": ["Holding 4f in the core can leave false steps in formation energy against La and Lu, which keep it in the valence. We haven't measured them in LAK. A frozen 4f shell overstates the lanthanides' contraction. In our r²SCAN tests against measured cells, insulators' volumes were typically 2% too large with Pr or Nd and 1 to 2% too small with Dy to Tm, against 0.5% too large with Y, La or Lu.", "Pr's filled 4f level can really lie above the anions' bands, and narrow the gap greatly. Pr₂O₃'s measured optical gap is 3.9 eV (quoted by Boust et al., arXiv:2110.00400), while in our test HSE06 gave 5.3 with that shell frozen.", "The starting structure is from Yan et al., Dalton Transactions, 2025, doi:10.1039/d5dt01100k, with one misprinted coordinate corrected.", "Our PAW files hold the 4f electrons of Pr in the core, as those of a trivalent ion, so its 4f moments and levels are left out unless a method treats that shell by name."]}, "notes": ["Pr is calculated as trivalent, with its 4f electrons held in the core, so their moment and levels are left out."], "values": {"volume_Å3_per_atom": 16.04, "density_g_per_cm3": 5.1, "formation_energy_eV_per_atom": -2.396, "band_gap_eV": 3.88, "magnetic_order_without_4f_moments": "none"}, "structure": {"cell": {"a": 10.194, "c": 7.484}, "sites": [["Pr", "6h", 0.0277, 0.3855, 0.25], ["Ga", "6g", 0.8104, 0, 0], ["Ge", "4f", "1/3", "2/3", 0.0085], ["O", "2c", "1/3", "2/3", 0.25], ["O", "6g", 0.1772, 0, 0], ["O", "12i", 0.1596, 0.505, 0.5352], ["S", "6h", 0.0188, 0.694, 0.25]], "relaxed_in": "LAK", "starting_structure": "a measured one, from a paper's table", "before_relaxation": {"space_group": "P-62c", "cell": {"a": 10.092, "c": 7.425}, "sites": [["Pr", "6h", 0.0239, 0.3814, 0.25], ["Ga", "6g", 0.8094, 0, 0], ["Ge", "4f", "1/3", "2/3", 0.0114], ["O", "2c", "1/3", "2/3", 0.25], ["O", "6g", 0.1764, 0, 0], ["O", "12i", 0.16, 0.5033, 0.5342], ["S", "6h", 0.0163, 0.6903, 0.25]]}}, "notes_on_the_results": {"notes": ["Relaxed Pr₃Ga₃Ge₂O₁₀S₃: space group P-62c, 42 atoms in the primitive cell, 16.04 Å³ per atom, 5.10 g/cm³", "Neighbours: Pr has 7 O at 2.37 to 3.00 Å and 2 S at 3.19 Å [1 more S at 3.88 Å]. Ga has 2 O at 1.87 Å (113° apart) and 2 S at 2.27 Å [GaO₂S₂ tetrahedron, angles 104 to 113°]. Ge has 4 O (3 at 1.74 and 1 at 1.81 Å) [GeO₄, with angles of 101 and 117°]. O1 has 2 Ge at 1.81 Å (180° apart) and 3 Pr at 3.00 Å. O2 has 2 Ga at 1.87 Å (127° apart) and 2 Pr at 2.74 Å. O3 has 1 Ge at 1.74 Å and 2 Pr at 2.37 and 2.49 Å. S has 2 Ga at 2.27 Å (111° apart) and 2 Pr at 3.19 Å. The shortest Ga–Ga distance is 3.35 Å, Pr–Ge 3.50 Å, Ge–Ge 3.62 Å, Pr–Ga 3.67 Å and Pr–Pr 3.77 Å.", "Formation energy: −2.396 eV per atom, from double hcp Pr (space group P6_3/mmc, with weak antiferromagnetic 5d moments in LAK), α-Ga (space group Cmce), Ge (space group Fd-3m), O₂ molecules and orthorhombic S₈ (space group Fddd).", "Holding 4f in the core can leave false steps in formation energy against La and Lu, which keep it in the valence. We haven't measured them in LAK. A frozen 4f shell overstates the lanthanides' contraction. In our r²SCAN tests against measured cells, insulators' volumes were typically 2% too large with Pr or Nd and 1 to 2% too small with Dy to Tm, against 0.5% too large with Y, La or Lu. Pr's filled 4f level can really lie above the anions' bands, and narrow the gap greatly. Pr₂O₃'s measured optical gap is 3.9 eV (quoted by Boust et al., arXiv:2110.00400), while in our test HSE06 gave 5.3 with that shell frozen.", "Magnetism: no moments survive from a start with parallel spins. Pr's 4f moment is left out, since its 4f electrons are held in the core.", "Band gap (LAK): 3.88 eV. Whether it is direct is left open, since the calculated cell is nearly 2 copies of a smaller one, whose bands it folds together."]}, "run_times": {"this_calculation": ["The learned potential PET-OMat, first guess at the structure, which DFT may not use (42 atoms): 14 s on 4 vCPUs (AMD EPYC).", "VASP, LAK single point (42 atoms, 12 k-points, spin-polarised, light settings): 34 min on 4 vCPUs (AMD EPYC).", "VASP, LAK single point (42 atoms, 36 k-points): 14 min on 16 vCPUs (AMD EPYC).", "The learned potential PET-OMat, finite-difference Hessian to precondition DFT's relaxation (42 atoms): 9 s on 4 vCPUs (AMD EPYC).", "VASP, LAK relaxation (42 atoms, 12 k-points, 4 steps): 16 min on 16 vCPUs (AMD EPYC).", "VASP, LAK single point with band energies (42 atoms, 3×3×3 k-mesh, bands at 37 k-points): 31 min on 16 vCPUs (Intel Xeon).", "Together these used 19 vCPU-hours."]}}